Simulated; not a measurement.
{"formula": "C6H6O5S", "space_group": "P2_1/c", "property": "effective masses", "method": {"name": "r²SCAN+rVV10 without spin–orbit coupling or phonons, as the bare bands' conductivity masses, averaged over each edge's carriers at 300 K", "program": "The DFT code and BoltzTraP2 26.3.1"}, "notes": ["A carrier's mass is the harmonic mean over directions.", "The distance to the next band is the least at one k-point, among the states within 0.1 eV of the edge.", "Coordinates of k are in the reciprocal axes of the conventional cell.", "The remaining notes are on the crystal's structure and ground state.", "In a crystal of molecules, the gap in r²SCAN+rVV10 was typically 35 to 45% narrower than by G₀W₀ in our tests."], "values": {"electron_mass_mₑ": 5.4, "electron_masses_by_direction_mₑ": {"normal to the ab plane": 2.1, "along a": 20, "along b": 43}, "electron_density_of_states_mass_mₑ": 7.3, "effective_density_of_conduction_states_at_300_K_per_cm3": 4.9e+20, "conduction_bottom_at": "zone-boundary point k = (0.5, 0, 0)", "distance_to_the_next_conduction_band_eV": 0.0, "hole_mass_mₑ": 5.8, "hole_masses_by_direction_mₑ": {"along b": 4.2, "at 10° from c": 4.9, "at 10° from the normal to the bc plane": 14}, "hole_density_of_states_mass_mₑ": 5.3, "effective_density_of_valence_states_at_300_K_per_cm3": 3e+20, "valence_top_at": "Γ", "distance_to_the_next_valence_band_eV": 0.0}, "structure": {"cell": {"a": 5.626, "b": 17.635, "c": 9.3, "beta": 126.53}, "sites": [["C", "4e", 0.0266, 0.0278, 0.2733], ["C", "4e", 0.2073, 0.0072, 0.7231], ["C", "4e", 0.2622, 0.0812, 0.7521], ["C", "4e", 0.2752, 0.1402, 0.0155], ["C", "4e", 0.397, 0.6953, 0.188], ["C", "4e", 0.4377, 0.199, 0.1167], ["H", "4e", 0.1008, 0.7434, -0.0308], ["H", "4e", 0.2717, 0.1149, 0.3471], ["H", "4e", 0.2501, 0.0875, 0.0658], ["H", "4e", 0.3292, 0.5278, 0.1916], ["H", "4e", 0.4287, 0.1101, 0.7479], ["H", "4e", 0.4483, 0.2509, 0.0581], ["O", "4e", 0.0987, 0.0969, 0.3425], ["O", "4e", 0.115, 0.2224, 0.7353], ["O", "4e", 0.1417, 0.5048, 0.7129], ["O", "4e", 0.2222, 0.7534, 0.1028], ["O", "4e", 0.4165, 0.6424, 0.1087], ["S", "4e", 0.0485, 0.1466, 0.7797]], "relaxed_in": "r²SCAN+rVV10", "starting_structure": "a measured one from the Crystallography Open Database"}, "ground_state": {"method": "r²SCAN+rVV10", "program": "dft", "energy_above_hull_meV_per_atom": 269, "magnetic_order": "none"}, "notes_on_the_results": {"notes": ["The remaining notes are on the crystal's structure and ground state.", "Its volume ends 6% smaller than in the measured structure from which it began. The calculation leaves out thermal and zero-point expansion."], "on_the_method": {"known_error": "We have no test on crystals of molecules or on bands as narrow as its electrons' and holes', whose masses depend strongly on the functional, and whose real carriers often hop as small polarons."}}, "run_times": {"this_property": ["r²SCAN+rVV10 single point with band energies, 6 runs (72 atoms, 12 k-points): from 42 s (bands at 29 k-points) to 2.6 min (bands at 320 k-points) on 16 vCPUs (Intel Xeon), summing to 8.5 min.", "BoltzTraP2, band interpolation and Boltzmann transport (72 atoms, 8 bands, 423 irreducible k-points): 8 s on 4 vCPUs (Intel Xeon).", "Together these used 2.3 vCPU-hours."]}}